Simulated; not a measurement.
{"formula": "SrAlTaO5", "space_group": "C2/c", "property": "elastic stiffness", "method": {"name": "r²SCAN, from the stresses under strains of about 1% with the atoms relaxed, at 0 K", "program": "dft", "known_error": "In our tests of r²SCAN on semiconductors and insulators without moments, the bulk modulus was typically 6% from the measured one (167 crystals), and the shear modulus 4%, mostly too high (57)."}, "notes": ["The constants are the independent ones, in Voigt's notation, with x along a and y in the plane of a and b.", "The first three moduli are a polycrystal's, as Hill's means of Reuss's and Voigt's bounds, and they give the sound speeds and the Debye temperature. The hydrostatic bulk modulus is a single crystal's, in the limit of zero pressure. The minimum conductivity is Cahill's estimate of what vibrations alone would carry in the same solid fully disordered, at high temperature, and isn't the crystal's.", "An elastically stable crystal can still have unstable vibrations.", "The values leave out spin–orbit coupling.", "The remaining notes are on the crystal's structure and ground state.", "In a wide-gap oxide of Ti, V, Nb, Ta, Mo or W, the gap in r²SCAN is typically 0 to 15% below the measured edge of absorption, by our tests."], "caution": "Some of these results are doubtful; see the notes after them.", "values": {"bulk_modulus_GPa": 129, "shear_modulus_GPa": 63.6, "young_modulus_GPa": 164, "poisson_ratio": 0.29, "elastically_stable": true, "elastic_constants_GPa": {"C11": 190, "C12": 75.5, "C13": 75.6, "C22": 295, "C23": 90.6, "C33": 250, "C44": 41.1, "C55": 105, "C66": 63.0, "C15": 62.6, "C25": 10.1, "C35": -22.3, "C46": 23.7}, "density_g_per_cm3": 5.87, "hydrostatic_bulk_modulus_GPa": 122, "bulk_modulus_bounds_GPa": [122, 135], "shear_modulus_bounds_GPa": [52.3, 74.8], "universal_anisotropy_index": 2.3, "bulk_over_shear_modulus": 2.02, "young_moduli_along_x_y_z_GPa": [115, 249, 183], "linear_compressibilities_along_x_y_z_per_TPa": [4.78, 1.74, 1.69], "longitudinal_sound_speed_km_per_s": 6.03, "transverse_sound_speed_km_per_s": 3.29, "mean_sound_speed_km_per_s": 3.67, "debye_temperature_K": 461, "minimum_lattice_thermal_conductivity_W_per_m_K": 1.3}, "structure": {"cell": {"a": 6.876, "b": 9.124, "c": 7.438, "beta": 114.41}, "sites": [["Sr", "4e", 0, 0.3315, 0.25], ["Al", "4e", 0, 0.6861, 0.25], ["Ta", "4a", 0, 0, 0], ["O", "4e", 0, 0.0642, 0.25], ["O", "8f", 0.0937, 0.2027, 0.6068], ["O", "8f", 0.1979, 0.4357, 0.9059]], "relaxed_in": "r²SCAN", "starting_structure": "a calculated one from the Alexandria database"}, "ground_state": {"method": "r²SCAN", "program": "dft", "energy_above_hull_meV_per_atom": 9, "magnetic_order": "none"}, "notes_on_the_results": {"notes": ["The crystal is so anisotropic that its polycrystal's shear modulus, and what follows from that, is only a rough guide."]}, "run_times": {"this_property": ["r²SCAN relaxation in a fixed cell for the elastic constants, 9 runs (16 atoms, 100 k-points): from 13 s to 23 s (both of those: 5 steps) on 16 vCPUs (AMD EPYC), summing to 2.6 min."]}}